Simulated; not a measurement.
{"formula": "C12H16CaK2N12O16", "space_group": "C2/m", "property": "point defect", "of": {"defect": "O vacancy", "site_is_one_of": [["O", "4g", 0, 0.3962, 0], ["O", "4h", 0, 0.3894, 0.5], ["O", "4i", 0.1058, 0, 0.3318], ["O", "4i", 0.1923, 0, 0.8579], ["O", "8j", 0.1997, 0.1476, 0.676], ["O", "8j", 0.1999, 0.1538, 0.1748]]}, "method": {"name": "DD-RSH-CAM supercell at one k-point, with the atoms held where r²SCAN+rVV10 left them after a search in PBEsol, and corrected for its size", "program": "VASP 6.6.1, with our DFT code for the band gap and the permittivities, and pydefect 0.10.1 for the correction", "known_error": "Seven anion vacancies' levels were 0.2 eV from measured ones on average."}, "notes": ["VASP then ran DD-RSH-CAM on four of the defect's structures and on the perfect cell, with the atoms held. Those are the states that were stable in r²SCAN or might become so, and the hybrid hasn't tested any other charge. The valence-band top is the perfect cell's highest level, moved by r²SCAN's step from its k-point to the true top, and the gap of 8.8 eV is DD-RSH-CAM's by our DFT code. DD-RSH-CAM's share of exact exchange falls from 100% at short range to 39% at long range, which is the inverse of the crystal's electronic permittivity, and is half way between at 0.3 Å.", "The remaining notes are on the crystal's structure and ground state.", "The gap in r²SCAN+rVV10 is typically 20 to 30% too narrow, by our tests."], "caution": "Some of these results are doubtful; see the notes after them.", "structure": {"cell": {"a": 10.487, "b": 16.267, "c": 6.841, "beta": 97.97}, "sites": [["K", "4i", 0.3602, 0, 0.2213], ["Ca", "2a", 0, 0, 0], ["C", "4g", 0, 0.3208, 0], ["C", "4h", 0, 0.3141, 0.5], ["C", "8j", 0.1024, 0.1832, 0.5909], ["C", "8j", 0.1032, 0.1901, 0.0906], ["O", "4g", 0, 0.3962, 0], ["O", "4h", 0, 0.3894, 0.5], ["O", "4i", 0.1058, 0, 0.3318], ["O", "4i", 0.1923, 0, 0.8579], ["O", "8j", 0.1997, 0.1476, 0.676], ["O", "8j", 0.1999, 0.1538, 0.1748], ["N", "4g", 0, 0.1489, 0], ["N", "4h", 0, 0.1414, 0.5], ["N", "8j", 0.1009, 0.2681, 0.59], ["N", "8j", 0.1005, 0.2751, 0.0911], ["H", "8j", 0.0753, 0.0482, 0.398], ["H", "8j", 0.1787, 0.2986, 0.6681], ["H", "8j", 0.1776, 0.306, 0.1687], ["H", "8j", 0.2018, 0.0487, 0.7766]], "relaxed_in": "r²SCAN+rVV10", "starting_structure": "a measured one from the Crystallography Open Database"}, "values": {"host_band_gap_eV": 8.78, "stable_charges": [2, 1, 0, -1], "further_charges_may_be_stable": true, "transition_levels": [{"charges": "+2/+1", "above_valence_band_eV": 2.53, "below_conduction_band_eV": 6.25}, {"charges": "+1/0", "above_valence_band_eV": 2.69, "below_conduction_band_eV": 6.09}, {"charges": "0/-1", "above_valence_band_eV": 7.58, "below_conduction_band_eV": 1.2}]}, "ground_state": {"method": "r²SCAN+rVV10", "program": "our DFT code", "energy_above_hull_meV_per_atom": 6, "magnetic_order": "none"}, "notes_on_the_results": {"notes": ["Charges from +2 to −2 were calculated, in a supercell of 118 atoms whose images lie 10.5 Å apart. There, at one mean-value k-point, away from Γ, VASP relaxed ten defect structures with PBEsol, and then, with r²SCAN+rVV10, the best at each charge that the defect held. A relaxation stops, often at its first step in the second functional, once it is predicted to gain under 4 meV more in the first or 8 meV in the second, and that gain is counted. One that runs out of steps may have up to 50 meV left. The size correction (after Kumagai and Oba) uses a static permittivity of 4.0 to 9.0 by axis. Of the six sites that O has, only three were calculated.", "As the Fermi level rises through the gap, the defect's charge goes from +2 to +1, then 0, then −1. (+2/+1) lies 2.53 eV above the valence-band top and 6.25 eV below the conduction-band bottom. (+1/0) lies 2.69 eV above the valence-band top and 6.09 eV below the conduction-band bottom. (0/−1) lies 7.58 eV above the valence-band top and 1.20 eV below the conduction-band bottom.", "Counting from the valence-band top, the study from r²SCAN+rVV10's energies, in HSE06's gap of 6.2 eV, has (+2/+1) at 1.16 eV; (+1/0) at 1.48 eV; (0/−1) at 5.60 eV. That puts (+2/+1) 5.04 eV, (+1/0) 4.72 eV and (0/−1) 0.60 eV below HSE06's conduction-band bottom.", "At a charge of +2, its nearest C (at first 1.22 Å away) moves about 0.4 Å outwards. At a charge of +1, with one unpaired electron and 74% of the atoms' spin on one C, its nearest C (at first 1.22 Å away) moves about 0.2 Å outwards. At a charge of 0, its nearest C (at first 1.22 Å away) moves about 0.05 Å inwards. At a charge of −1, with one unpaired electron and 63% of the atoms' spin on one C, its nearest C (at first 1.22 Å away) moves about 0.1 Å inwards.", "At a charge of +2, DD-RSH-CAM leaves a force of 2.6 eV/Å, net of any in the perfect cell, on an atom, so that state might gain up to some tenths of an eV by relaxing.", "It didn't settle on every site, so a lower one may have been missed.", "The study in r²SCAN has these doubts, which the hybrid hasn't tested. With the Fermi level at the conduction-band bottom, N on O's site and a distant vacancy of N together cost 2.6 eV less, so there this vacancy may turn into such a pair.", "The charge +1 is stable by only 0.08 eV, which is within this method's error, so it may not be stable at all. In the study in r²SCAN, the last electron at a charge of −1 is bound hardly more deeply, if at all, than one that traps itself in the perfect crystal, which gains 0.90 eV with its self-interaction avoided. So it may belong or pass to the host, and that charge may not be stable. In our tests on nine oxides of Zn, Cd or main-group metals, DD-RSH-CAM's gap was always wider than the measured one, by 0.7 eV on average. So this gap may be too wide, and levels may lie nearer one edge or both than is given."]}, "run_times": {"this_property": ["Our DFT code, r²SCAN DFPT permittivity and Born charges with their ground state (59 atoms, 24 k-points, further k-points of its own for the field's response): 26 s on 16 vCPUs (AMD EPYC).", "Our DFT code, RPA@r²SCAN dielectric matrix at one q-point with its ground state (59 atoms, 2 k-points, 2,411 empty bands, 100 eV screening cutoff): 3.8 min on 16 vCPUs (Intel Xeon).", "Our DFT code, DD-RSH-CAM single point (59 atoms, 12 k-points): 1.9 min on 16 vCPUs (AMD EPYC).", "Our DFT code, DD-RSH-CAM's screened stand-in single point with band energies (59 atoms, 12 k-points, bands at 3 k-points): 4.4 min on 16 vCPUs (Intel Xeon).", "Our DFT code, r²SCAN single point, 2 runs (59 atoms): 14 s (24 k-points) and 21 s (80 k-points) on 16 vCPUs (AMD EPYC).", "Our DFT code, r²SCAN single point with band energies, 3 runs (59 atoms): from 17 s (24 k-points, bands at 32 k-points) to 23 s (36 k-points, bands at 4 k-points) on 16 vCPUs, summing to 62 s.", "Our DFT code, HSE06 single point with band energies (59 atoms, 12 k-points, bands at 3 k-points): 5.1 min on 16 vCPUs (Intel Xeon).", "Our DFT code, r²SCAN DFPT Γ-point phonons, permittivity and Born charges with their ground state (59 atoms, 24 k-points, further k-points of its own for the field's response): 4.2 min on 16 vCPUs (Intel Xeon).", "pydefect, finite-size charge corrections, 13 runs: 2 to 4 s each on 4 vCPUs, summing to 32 s.", "Its runs, timed or not, include those on the perfect crystal, and the semilocal search for the defect's structures."]}}